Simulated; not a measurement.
{"formula": "Si3N4", "space_group": "P31c", "property": "point defect", "of": {"defect": "Y on Si's site", "site": ["Si", "6c", 0.082, 0.5125, 0]}, "method": {"name": "r²SCAN supercell at one k-point, searched from several starting structures in PBEsol, corrected for its size, and set against HSE06's band edges, with the energies of the states that are stable or nearly so from a larger supercell of 168 atoms", "program": "VASP 6.6.1, with our DFT code for the band edges and the permittivity, and pydefect 0.10.1 for the correction", "known_error": "This sort of defect wasn't checked systematically, but donors' levels deeper than 0.1 eV were 0.4 eV from measured ones on average, and anion vacancies' 0.6 eV; formation energies were 0.5 eV off for Schottky and Frenkel pairs, nearly all in halides, and a like calculation of neutral oxygen vacancies was 0.8 eV off; those tests had no larger supercell."}, "notes": ["The remaining notes are on the crystal's structure and ground state.", "The gap in r²SCAN is typically 20 to 30% too narrow, by our tests."], "caution": "Some of these results are doubtful; see the notes after them.", "structure": {"cell": {"a": 7.752, "c": 5.62}, "sites": [["Si", "6c", 0.082, 0.5125, 0], ["Si", "6c", 0.0863, 0.8329, 0.2921], ["N", "2a", 0, 0, 0.2927], ["N", "2b", "1/3", "2/3", 0.9444], ["N", "6c", 0.0034, 0.6852, 0.0386], ["N", "6c", 0.0455, 0.3902, 0.2727]], "relaxed_in": "r²SCAN", "starting_structure": "a calculated one from the Materials Project"}, "values": {"host_band_gap_eV": 6.13, "stable_charges": null, "transition_levels": [{"charges": "+3/+2", "above_valence_band_eV": null, "below_conduction_band_eV": null}, {"charges": "+2/0", "above_valence_band_eV": null, "below_conduction_band_eV": null}, {"charges": "0/-1", "above_valence_band_eV": 1.77, "below_conduction_band_eV": 4.36}], "formation_energy_with_fermi_level_at_valence_band_top_eV": {"+3": 3.77, "+2": 3.78, "0": 4.36, "-1": 6.14}, "formation_energy_with_fermi_level_in_mid_gap_eV": 3.07, "growth_for_these_energies": {"favours_the_defect": "most", "chemical_potentials_from_elements_at_0_K_eV": {"Y": -3.22, "Si": -1.61}, "in_equilibrium_with": ["N₂ gas at 1000 K and 1 bar", "solid Y₃Si₆N₁₁ from the Materials Project"]}, "unpaired_electrons": {"+3": 0, "+2": 1, "0": 1, "-1": 0}, "capture_of_a_carrier": {"charge_before": 0, "captures": "electron", "zero_phonon_line_eV": 4.36, "relaxation_energy_eV": 1.57, "mean_phonon_energy_meV": null, "huang_rhys_factor": null, "classical_barrier_to_nonradiative_capture_eV": null, "emission_peak_if_radiative_eV": 2.8, "emission_width_at_300_K_eV": 0.83}}, "ground_state": {"method": "r²SCAN", "program": "our DFT code", "energy_above_hull_meV_per_atom": 0, "magnetic_order": "none"}, "notes_on_the_results": {"notes": ["Charges from +3 to −1 were calculated, in a supercell of 84 atoms whose images lie 9.6 Å apart. There, at one mean-value k-point, away from Γ, VASP relaxed 55 defect structures with PBEsol, and then, with r²SCAN, the best at each charge that the defect held. A relaxation stops, often at its first step in the second functional, once it is predicted to gain under 4 meV more in the first or 8 meV in the second, and that gain is counted. One that runs out of steps may have up to 50 meV left. The size correction (after Kumagai and Oba) uses a static permittivity of 7.6 to 7.8 by axis. Each of two sites of Si had its own search through the charges. The numbers here are for the site Si1, on which the defect costs least in r²SCAN, to within 0.05 eV, at a charge of 0.", "Aligned by the mean electrostatic potential, HSE06's valence-band top lies 0.70 eV below r²SCAN's, and its conduction-band bottom 0.10 eV above r²SCAN's, whose gap is 5.33 eV with the supercell's settings. Unless it is said below, a deep level stays put while those edges move, so its depth changes by that edge's shift.", "With r²SCAN, VASP also relaxed the states that are stable or nearly so in a larger supercell, of 168 atoms whose images lie 13.4 Å apart, and corrected them likewise. That changed their energies by +0.13 eV at +3, +0.10 eV at +2, 0.00 eV at +1, +0.02 eV at 0 and −0.06 eV at −1. The results include those changes, while the structures, the relaxation that follows a capture and any other state's energy are the first cell's. Counting from the valence-band top, the first cell alone gave (+3/+2) at 0.04 eV; (+2/0) at 0.33 eV; (0/−1) at 1.84 eV. Not all of that is settled.", "At a charge of −1, it has 4 N at 2.09 to 2.15 Å, where Si had 4 N at 1.74 Å. At a charge of 0, with one unpaired electron and 75% of the atoms' spin on one N, it has 5 N at 2.21 to 2.57 Å, where Si had 4 N at 1.74 Å (of which 1 N is now 3.97 Å away), and lies 2.0 Å off the site. At a charge of +2, with one unpaired electron and 77% of the atoms' spin on one N, it has 5 N at 2.20 to 2.51 Å, where Si had 4 N at 1.74 Å (of which 1 N is now 3.19 Å away), and lies 2.1 Å off the site, and one N atom has moved 1.0 Å off its site, and two N have formed a bond of 1.44 Å. At a charge of +3, it has 5 N at 2.20 to 2.59 Å, where Si had 4 N at 1.74 Å (of which 1 N is now 3.33 Å away), and lies 2.1 Å off the site, and one N atom has moved 1.3 Å off its site, and two N have formed a bond of 1.32 Å.", "At a charge of 0 the defect can capture an electron from the conduction-band bottom, which frees 4.36 eV. The atoms then rearrange, by 18.6 amu^½ Å in mass-weighted distance, and give 1.57 eV to phonons, so the emission peaks at 2.80 eV. Of that relaxation, 0.32 eV is the correction for the cell's size, mostly for the ions' polarisation beyond it. The motion and its forces are only those within the cell. An atom moves by 1.5 Å or more, so that distance is too long if a like site lies nearer. By the forces that set off that motion, the phonons' mean energy is 70 meV, and so the Huang–Rhys factor is 22. That makes the band 0.78 eV wide at half its height in the cold, and 0.83 eV at 300 K. The two states' parabolas cross 1.2 eV up, which is the classical barrier to capture without light. Any error in HSE06's gap passes into these energies. One pair of parabolas doesn't describe so long a move, so the phonons' energy, the Huang–Rhys factor and the barrier can't be trusted. The electron is taken from its band's edge, though by this method it first traps itself in this crystal, by 0.36 eV, which would lower the zero-phonon line by as much. In our tests in GaN, this method's emission peaks were 0.15 to 0.9 eV too low.", "The levels on the other site are only for information, and are from r²SCAN's energies in the first supercell, counted from HSE06's valence-band top. On Si2 it costs 0.38 eV more in mid-gap, and has (0/−1) at 1.16 eV, though that isn't settled. On Si2 the levels aren't settled, since at a charge of +1 a run didn't finish or didn't settle. So a lower state on another site may have been missed.", "This method gives each carrier all of its band edge's move from r²SCAN to HSE06, or none of it, though a carrier may really take a part. Carriers that several atoms near the defect share, or that spread widely only in the larger supercell, are given none, which may leave the calculated state too low at a charge of +3. Carriers in a wide orbital are given all of it, which raises the calculated state by 0.7 eV at a charge of +1, and may be too much. So the energy at a charge of +1 turns on that, and isn't settled. That leaves the list of stable charges and the levels (+3/+2) and (+2/0) unsettled.", "These numbers aren't settled, and are only for information. The charges that came out stable are +3, +2, 0 and −1. With the Fermi level at the valence-band top, the formation energy came out at 4.47 eV at a charge of +1. Counted from the valence-band top, the runs put the level (+3/+2) at 0.02 eV and the level (+2/0) at 0.29 eV.", "N₂ is taken as no richer than at 1000 K and 1 bar, and all else is at 0 K. The supercell's shape and volume were held, and the strain around this Y reaches its images, so the formation energies may be too high or too low.", "The size correction reaches 1.9 eV in the first supercell, so the energy at a charge of +3 is less sure. By this method, the last hole at a charge of +3 and +2 is bound hardly more deeply, if at all, than one that traps itself in the perfect crystal, which gains perhaps 0.29 eV with its self-interaction avoided. So it may belong or pass to the host, and those charges may not be stable. At a charge of 0, +2 and +3 it has moved so far that it is really an interstitial beside a vacancy. This Y has no valence electron left to give once the defect's charge is −1, so at +3 the further holes are on the host's atoms. Only the nearest neighbours are listed, so longer bonds may be left out. An element's sites are numbered in the order in which the structure lists them. Where Y has a partly filled d shell, its levels are less sure, since r²SCAN misplaces such a shell. HSE06 often makes so wide a gap too narrow, by a few tenths of an eV or, in the widest, by over 2 eV, so levels may lie further from one edge or both than is given, and one just inside the true gap may be missed. The edges' error also passes into the formation energies of charged states, and of those with a shallow or localised carrier.", "Another form of this crystal is 3 meV per atom lower, so this one may be unstable to a distortion that this supercell can't hold.", "The functionals HSE06 and DD-RSH-CAM agree that this defect can turn positive (a donor level) or negative (an acceptor level), but not on its charges: in HSE06 it is stable at a charge of +2, +1, 0 and −1; in DD-RSH-CAM at +3, +2, +1, 0 and −1. A level counts here however deep it is, and needn't dope the crystal. The defect has no settled list of charges in r²SCAN. Of the levels that can be compared, (+1/0) differs most: HSE06 and DD-RSH-CAM put it 6% and 16% of the way up their gaps, and differ by 10% of the gap. Levels that aren't settled in r²SCAN are left out of this comparison, and the functionals may differ more on those. These results aren't independent: each hybrid starts from r²SCAN's structures and spins and tries no other charge, and r²SCAN takes HSE06's band edges."]}, "run_times": {"this_property": ["Our DFT code, r²SCAN single point (28 atoms, 36 k-points): 8 s on 4 vCPUs (AMD EPYC).", "Our DFT code, HSE06 single point with band energies (28 atoms, 24 k-points, bands at 1 k-point): 51 s on 16 vCPUs (AMD EPYC).", "Our DFT code, r²SCAN single point with band energies (28 atoms, 80 k-points, bands at 4 k-points): 10 s on 4 vCPUs (AMD EPYC).", "Our DFT code, r²SCAN DFPT Γ-point phonons, permittivity and Born charges with their ground state (28 atoms, 36 k-points, further k-points of its own for the field's response): 52 s on 16 vCPUs (AMD EPYC).", "pydefect, finite-size charge corrections, 75 runs: 2 to 6 s each on 4 vCPUs (AMD EPYC), summing to 3.5 min.", "Its runs, timed or not, include those on the perfect crystal, and any on an element, but not those behind its hull of competing phases."]}}